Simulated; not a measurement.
{"formula": "Ba2CuAuN", "space_group": "P4/mmm", "property": "plasma frequency and Fermi velocity", "method": {"name": "r²SCAN+rVV10", "program": "The DFT code and BoltzTraP2 26.3.1", "known_error": "In our tests on 28 metals, its plasma frequencies missed the measured ones by 13% in the median and were mostly too high, most of all in the magnets Fe and FeSn, at 1.7 and 2.6 times the measured."}, "notes": ["BoltzTraP2 interpolated the bands from 175 irreducible k-points. The sums over the Fermi surface are at 300 K, without spin–orbit coupling. The plasma frequency is Drude's, unscreened. All electrons are taken to have one mean free path λ, which isn't calculated. Correlations that make electrons heavier are left out."], "values": {"plasma_frequency_eV": 3.85, "rms_fermi_velocity_1e5_m_per_s": 4.63, "resistivity_times_mean_free_path_1e-16_ohm_m2": 17.2, "lowest_plasma_frequency_eV": 3.46, "highest_plasma_frequency_eV": 4.52, "resistivity_times_mean_free_path_along_best_axis_1e-16_ohm_m2": 12.0, "resistivity_times_mean_free_path_along_worst_axis_1e-16_ohm_m2": 21.9}, "structure": {"cell": {"a": 5.673, "c": 3.709}, "sites": [["Ba", "2e", 0, 0.5, 0.5], ["Cu", "1a", 0, 0, 0], ["Au", "1c", 0.5, 0.5, 0], ["N", "1b", 0, 0, 0.5]], "relaxed_in": "r²SCAN+rVV10", "starting_structure": "a calculated one from the Alexandria database"}, "ground_state": {"method": "r²SCAN+rVV10", "program": "dft", "energy_above_hull_meV_per_atom": 74, "magnetic_order": "none"}, "notes_on_the_results": {"notes": ["The plasma frequency is 3.46 eV in the ab plane and 4.52 along c, with a root mean square of 3.85. On their own k-mesh, these sums have 0.63 states per eV and atom at the Fermi level.", "The resistivity times λ is 21.9 × 10⁻¹⁶ Ω m² in the ab plane and 12.0 along c, with a harmonic mean of 17.2."]}, "run_times": {"this_property": ["r²SCAN+rVV10 single point with band energies, 2 runs (5 atoms, 350 k-points): 18 s (bands at 74 k-points) and 25 s (bands at 175 k-points) on 4 vCPUs (Intel Xeon).", "r²SCAN+rVV10 single point with band energies (5 atoms, 350 k-points, bands at 320 k-points): 9 s on 16 vCPUs (Intel Xeon).", "BoltzTraP2, band interpolation and Boltzmann transport, 2 runs (5 atoms, 4 bands): 5 s (74 irreducible k-points) and 6 s (175 irreducible k-points) on 4 vCPUs (AMD EPYC).", "Together these used 6.0 vCPU-minutes."]}}